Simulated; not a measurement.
{"film": "amorphous In–Ga–Zn oxide (In:Ga:Zn = 1:1:2)", "defect": "one H in an oxygen vacancy", "method": "Plane-wave PAW DFT in VASP 6.6.1, with the potentials In_d, Ga_d_GW, Zn, O and H, at 450 eV, in a periodic amorphous cell of about 72 metal atoms, made self-consistent at the one k-point (¼, ¼, ¼). Each run begins with a rough one in PBEsol, which in a charged cell gives a BRMIX warning, as it starts from neutral atoms. Every run is a single point at a structure that r²SCAN relaxed in our DFT code, in a cell that a learned potential had quenched. A defect's structure is a minimum from a search about one site. It needn't be the lowest there, nor its charge the stable one. The cell has one defect for about 100 O, and a uniform background cancels any charge. Its O are matched to the perfect film's by the least movement, which also names any vacant site, and a distance from the defect is from the nearest of that site and its H. r²SCAN and LAK are meta-GGAs, and HSE06 is a screened hybrid. A shift is a core electron's binding energy, as XPS sees it, less its element's mean in the perfect cell. An initial-state shift has no hole, and is that of the depth of r²SCAN's 1s level, for the metals too. A shift with the hole comes from the cost in total energy of taking an electron from one atom's O 1s, In 3d, Ga 2p or Zn 2p shell and out of the cell, while the valence electrons relax, without spin, and the atoms and the other core electrons are held. That cost less the 1s level's depth is set against its mean over eight O, or two atoms of that metal, drawn at random from the perfect cell, and the difference is added to the initial-state shift. A defect's cell is aligned with the perfect one on the levels of the half of the atoms that lie furthest from the defect. The atoms described are any hydroxyl's O, the nearest metal to any H on metal and, where electrons are trapped, the nearby metal or pair of metals whose spheres gain most s electrons in r²SCAN. Beside an H, those must also match the metals that hold the electrons in our DFT code. If that leaves no O or no metal, the most changed one is added, which is that within 4 Å whose 1s level the defect moves most, up or down. In, Ga and Zn count as bonded to O within 2.65, 2.35 and 2.5 Å, and to H within 2.45, 2.2 and 2.25, and H to O within 1.3. Sites with no such form, which can be most of them, give no value. Two sites that lead to one form count once, and a quantity is over those that have it in all its methods.", "film's_making": "The film is modelled by 8 cubic, periodic and stoichiometric cells of 162 atoms, with no surface and no hydrogen of their own. A learned potential cooled each from a melt, at 30 K/ps from 1,900 to 700 K, at no pressure. Most compositions were cooled more slowly, but those like this one then tend to crystallise. r²SCAN relaxed the cells to zero pressure, though a cube keeps a shear stress of about 1 GPa, and aged them: it put a vacancy (neutral, and +2) or a proton at each O, or a hydride beside each metal atom, relaxed, undid that and relaxed again, and kept any form that was over 0.04 eV lower with no O–O or metal–metal bond. A wider search can still find lower ones. A sputtered or ALD film isn't made so, and its structure may differ.", "known_errors": "An initial-state shift can have the wrong sign beside a defect: in our first 450 or so defects, r²SCAN's hole added 0.4 to 1.0 eV at a hydroxyl, and took 0.3 to 1.0 eV from a metal with trapped electrons, 0.2 ± 0.1 from a hydride's metal and 0.1 ± 0.2 from an O beside a vacancy. Beside a charged defect that was alone, with no free carriers, the shifts would be roughly 0.2 eV higher for each positive charge and lower for each negative one, which can be 100% of them, and that isn't added. The few drawn atoms leave the zero of the shifts with a hole unsure by about 0.04 eV, or 8% of a shift of 0.5 eV. In five defects' cells, a cutoff of 600 eV or four k-points moved r²SCAN's shifts by at most 0.01 eV, or 2% of their mean size. Between gases, such shifts were within about 5% of those of PySCF with all electrons, though each metal had only two or three gases. No larger cell was tried, and no second code has repeated a film.", "lab_check": "Against hydroxyls' measured O 1s shifts in eight crystalline hydroxides and oxyhydroxides, r²SCAN's were 14% (0.16 eV) off on average, mostly too small, which passes our bar of 25%. LAK's and HSE06's were 12% off. In amorphous InGaZnO₄, ZnGa₂O₄ and ZnAl₂O₄, seven separations of O 1s from a metal's line, less the same in that metal's own oxide, were 92% (0.23 eV) off in r²SCAN, which misses that bar, though the sources themselves scatter by 0.1 to 0.3 eV. The shifts of metal–metal bonds in GaSe and InSe had the right sign and were 33% too small, but are too few for a test. No shift at a vacancy or a hydride was checked.", "summary_of": "XPS shifts", "density_g/cm³": 5.67, "cells": 8, "the Ga 2p shift of a metal with a share of the trapped electrons at charge −1 (with two electrons trapped on metals), with the hole, in eV": {"values": 12, "how_many_of_those_are_of_a_form_that": {"is shallow in r²SCAN, and may ionise in a larger cell": 4, "leaves a lasting rearrangement of the film": 2, "lies over another that a wider search found at its site": 4, "is of a sort that in HSE06 is almost never as stable as charge +1, except in Ga-rich films with no In": 12}, "mean": {"r²SCAN": -0.61, "LAK": -0.64, "HSE06": -0.68}, "standard_deviation": {"r²SCAN": 0.24, "LAK": 0.26, "HSE06": 0.29}, "least": {"r²SCAN": -1.03, "LAK": -1.07, "HSE06": -1.22}, "most": {"r²SCAN": -0.15, "LAK": -0.15, "HSE06": -0.16}}, "the Ga 2p shift of the nearest metal to an H on metal at charge +1, with the hole, in eV": {"values": 9, "how_many_of_those_are_of_a_form_that": {"lies over another that a wider search found at its site": 1, "leaves a lasting rearrangement of the film": 2}, "mean": {"r²SCAN": 0.31, "LAK": 0.3, "HSE06": 0.33}, "standard_deviation": {"r²SCAN": 0.18, "LAK": 0.17, "HSE06": 0.2}, "least": {"r²SCAN": 0.02, "LAK": 0.03, "HSE06": 0.02}, "most": {"r²SCAN": 0.6, "LAK": 0.6, "HSE06": 0.66}}, "the Ga 2p shift of the nearest metal to an H on metal at charge −1 (with two electrons trapped on metals), with the hole, in eV": {"values": 10, "how_many_of_those_are_of_a_form_that": {"is shallow in r²SCAN, and may ionise in a larger cell": 7, "leaves a lasting rearrangement of the film": 4, "lies over another that a wider search found at its site": 7, "is of a sort that in HSE06 is almost never as stable as charge +1, except in Ga-rich films with no In": 10}, "mean": {"r²SCAN": -0.06, "LAK": -0.06, "HSE06": -0.07}, "standard_deviation": {"r²SCAN": 0.24, "LAK": 0.24, "HSE06": 0.27}, "least": {"r²SCAN": -0.27, "LAK": -0.29, "HSE06": -0.34}, "most": {"r²SCAN": 0.37, "LAK": 0.39, "HSE06": 0.4}}, "the In 3d shift of a metal with a share of the trapped electrons at charge −1 (with two electrons trapped on metals), with the hole, in eV": {"values": 23, "how_many_of_those_are_of_a_form_that": {"is of a sort that in HSE06 is almost never as stable as charge +1, except in Ga-rich films with no In": 23, "is shallow in r²SCAN, and may ionise in a larger cell": 11, "leaves a lasting rearrangement of the film": 10, "lies over another that a wider search found at its site": 10}, "mean": {"r²SCAN": -0.37, "LAK": -0.38, "HSE06": -0.41}, "standard_deviation": {"r²SCAN": 0.25, "LAK": 0.25, "HSE06": 0.29}, "least": {"r²SCAN": -0.81, "LAK": -0.83, "HSE06": -0.92}, "most": {"r²SCAN": 0.09, "LAK": 0.1, "HSE06": 0.09}, "mean_by_the_atom's_neighbours,_or_for_a_hydroxyl's_H_by_its_O's": {"3 O (7 values)": {"r²SCAN": -0.22, "LAK": -0.23, "HSE06": -0.24}, "4 O (12 values)": {"r²SCAN": -0.47, "LAK": -0.48, "HSE06": -0.53}}}, "the O 1s shift of the most changed O within 4 Å at charge +1, with the hole, in eV": {"values": 24, "how_many_of_those_are_of_a_form_that": {"lies over another that a wider search found at its site": 4, "leaves a lasting rearrangement of the film": 5}, "mean": {"r²SCAN": 0.29, "LAK": 0.3, "HSE06": 0.3}, "standard_deviation": {"r²SCAN": 0.5, "LAK": 0.5, "HSE06": 0.52}, "least": {"r²SCAN": -0.93, "LAK": -0.94, "HSE06": -0.96}, "most": {"r²SCAN": 1.15, "LAK": 1.16, "HSE06": 1.18}, "mean_by_the_atom's_neighbours,_or_for_a_hydroxyl's_H_by_its_O's": {"GaZn2 (3 values)": {"r²SCAN": 0.08, "LAK": 0.1, "HSE06": 0.08}, "GaZn3 (3 values)": {"r²SCAN": 0.86, "LAK": 0.86, "HSE06": 0.88}, "InGa2 (3 values)": {"r²SCAN": 0.51, "LAK": 0.55, "HSE06": 0.55}, "InGaZn2 (5 values)": {"r²SCAN": 0.37, "LAK": 0.39, "HSE06": 0.41}}}, "the O 1s shift of the most changed O within 4 Å at charge −1 (with two electrons trapped on metals), with the hole, in eV": {"values": 29, "how_many_of_those_are_of_a_form_that": {"is shallow in r²SCAN, and may ionise in a larger cell": 15, "leaves a lasting rearrangement of the film": 10, "lies over another that a wider search found at its site": 13, "is of a sort that in HSE06 is almost never as stable as charge +1, except in Ga-rich films with no In": 29}, "mean": {"r²SCAN": -0.3, "LAK": -0.31, "HSE06": -0.33}, "standard_deviation": {"r²SCAN": 0.59, "LAK": 0.61, "HSE06": 0.62}, "least": {"r²SCAN": -1.36, "LAK": -1.41, "HSE06": -1.46}, "most": {"r²SCAN": 0.91, "LAK": 0.9, "HSE06": 0.93}, "mean_by_the_atom's_neighbours,_or_for_a_hydroxyl's_H_by_its_O's": {"GaZn2 (3 values)": {"r²SCAN": 0.14, "LAK": 0.14, "HSE06": 0.13}, "GaZn3 (3 values)": {"r²SCAN": 0.5, "LAK": 0.5, "HSE06": 0.51}, "InGaZn2 (3 values)": {"r²SCAN": 0.14, "LAK": 0.14, "HSE06": 0.15}, "InZn3 (3 values)": {"r²SCAN": -0.42, "LAK": -0.43, "HSE06": -0.44}, "Zn3 (4 values)": {"r²SCAN": -1.07, "LAK": -1.11, "HSE06": -1.16}}}, "the Zn 2p shift of a metal with a share of the trapped electrons at charge −1 (with two electrons trapped on metals), with the hole, in eV": {"values": 14, "how_many_of_those_are_of_a_form_that": {"is shallow in r²SCAN, and may ionise in a larger cell": 9, "lies over another that a wider search found at its site": 8, "is of a sort that in HSE06 is almost never as stable as charge +1, except in Ga-rich films with no In": 14, "leaves a lasting rearrangement of the film": 6}, "mean": {"r²SCAN": -0.02, "LAK": -0.07, "HSE06": -0.06}, "standard_deviation": {"r²SCAN": 0.27, "LAK": 0.28, "HSE06": 0.29}, "least": {"r²SCAN": -0.43, "LAK": -0.48, "HSE06": -0.49}, "most": {"r²SCAN": 0.64, "LAK": 0.61, "HSE06": 0.62}}, "the Zn 2p shift of the nearest metal to an H on metal at charge +1, with the hole, in eV": {"values": 12, "how_many_of_those_are_of_a_form_that": {"lies over another that a wider search found at its site": 3, "leaves a lasting rearrangement of the film": 1}, "mean": {"r²SCAN": 0.32, "LAK": 0.29, "HSE06": 0.33}, "standard_deviation": {"r²SCAN": 0.23, "LAK": 0.24, "HSE06": 0.24}, "least": {"r²SCAN": -0.3, "LAK": -0.38, "HSE06": -0.3}, "most": {"r²SCAN": 0.56, "LAK": 0.54, "HSE06": 0.6}}, "the Zn 2p shift of the nearest metal to an H on metal at charge −1 (with two electrons trapped on metals), with the hole, in eV": {"values": 18, "how_many_of_those_are_of_a_form_that": {"is of a sort that in HSE06 is almost never as stable as charge +1, except in Ga-rich films with no In": 18, "is shallow in r²SCAN, and may ionise in a larger cell": 8, "leaves a lasting rearrangement of the film": 6, "lies over another that a wider search found at its site": 6}, "mean": {"r²SCAN": 0.13, "LAK": 0.09, "HSE06": 0.11}, "standard_deviation": {"r²SCAN": 0.32, "LAK": 0.34, "HSE06": 0.34}, "least": {"r²SCAN": -0.5, "LAK": -0.61, "HSE06": -0.56}, "most": {"r²SCAN": 0.59, "LAK": 0.61, "HSE06": 0.58}}, "the change from the perfect film in the mean initial-state shift of the O within 4 Å of the defect at charge +1, in eV": {"values": 24, "how_many_of_those_are_of_a_form_that": {"lies over another that a wider search found at its site": 4, "leaves a lasting rearrangement of the film": 5}, "mean": {"r²SCAN": 0.14}, "standard_deviation": {"r²SCAN": 0.08}, "least": {"r²SCAN": -0.03}, "most": {"r²SCAN": 0.29}}, "the change from the perfect film in the mean initial-state shift of the O within 4 Å of the defect at charge −1 (with two electrons trapped on metals), in eV": {"values": 29, "how_many_of_those_are_of_a_form_that": {"is shallow in r²SCAN, and may ionise in a larger cell": 15, "leaves a lasting rearrangement of the film": 10, "lies over another that a wider search found at its site": 13, "is of a sort that in HSE06 is almost never as stable as charge +1, except in Ga-rich films with no In": 29}, "mean": {"r²SCAN": -0.06}, "standard_deviation": {"r²SCAN": 0.1}, "least": {"r²SCAN": -0.22}, "most": {"r²SCAN": 0.18}}, "the change from the perfect film in the number of the cell's O with an initial-state shift of over +0.8 eV at charge +1": {"values": 24, "how_many_of_those_are_of_a_form_that": {"lies over another that a wider search found at its site": 4, "leaves a lasting rearrangement of the film": 5}, "mean": {"r²SCAN": 0.5}, "standard_deviation": {"r²SCAN": 1.02}, "least": {"r²SCAN": -1.0}, "most": {"r²SCAN": 3.0}}, "the change from the perfect film in the number of the cell's O with an initial-state shift of over +0.8 eV at charge −1 (with two electrons trapped on metals)": {"values": 29, "how_many_of_those_are_of_a_form_that": {"is shallow in r²SCAN, and may ionise in a larger cell": 15, "leaves a lasting rearrangement of the film": 10, "lies over another that a wider search found at its site": 13, "is of a sort that in HSE06 is almost never as stable as charge +1, except in Ga-rich films with no In": 29}, "mean": {"r²SCAN": 0.03}, "standard_deviation": {"r²SCAN": 1.21}, "least": {"r²SCAN": -2.0}, "most": {"r²SCAN": 2.0}}}